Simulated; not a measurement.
{"formula": "NbRhAl", "space_group": "P6_3/mmc", "property": "relaxed structure and formation energy", "method": {"name": "r²SCAN", "program": "dft", "known_error": "On alloys and other crystals with few anions or none in our tests, it missed measured formation enthalpies by 0.05 eV per atom and volumes by 1.5% on average. Its competing phases and elements may have used any of our builds. Put on one zero, their energies agreed within 0.13 meV per atom in nine of ten, but about one magnetic run in fifty ended in another state."}, "notes": ["A learned potential took the relaxation's first steps, and DFT finished it. No distortion of lower symmetry was looked for, except any that an order of spins or orbitals brings, so the crystal may be unstable against one.", "The hull is built from a list of measured and predicted phases of these elements, in the same method. Most of those were relaxed by a learned potential and then loosely by DFT, which in a few left the potential's cell as it was.", "In our tests the cohesive energies of 22 transition metals missed by 0.4 eV per atom on average, and a compound carries its elements' errors in proportion.", "The states at the Fermi level are averaged over about 0.1 eV.", "The formation energy is relative to bcc Nb, fcc Rh and fcc Al.", "Our list of phases has no other structure of this formula, so none was compared."], "structure": {"cell": {"a": 4.492, "c": 5.218}, "sites": [["Nb", "2a", 0, 0, 0], ["Rh", "2c", "1/3", "2/3", 0.25], ["Al", "2d", "1/3", "2/3", 0.75]], "relaxed_in": "r²SCAN", "before_relaxation": {"source": "a calculated one from the Alexandria database", "space_group": "P6_3/mmc", "cell": {"a": 4.512, "c": 5.29}, "sites": [["Nb", "2a", 0, 0, 0], ["Rh", "2c", "1/3", "2/3", 0.25], ["Al", "2d", "1/3", "2/3", 0.75]]}}, "values": {"formation_energy_eV_per_atom": -0.691, "energy_above_hull_meV_per_atom": 91, "cohesive_energy_eV_per_atom": 5.85, "band_gap_eV": 0.0, "states_at_fermi_level_per_eV_per_atom": 0.42, "unenhanced_sommerfeld_coefficient_mJ_per_K2_per_mol_of_atoms": 1.0, "density_g_per_cm3": 8.12, "volume_Å3_per_atom": 15.2, "magnetic_order": "none", "dimensions_of_bonding": 3, "is_polar": false, "nearest_neighbours_Å": {"Rh–Al": 2.59, "Nb–Nb": 2.61}, "neighbours": {"Nb": "2 Nb at 2.61 Å (180° apart), 6 Rh at 2.90 Å and 6 Al at 2.90 Å", "Rh": "5 Al (3 at 2.59 and 2 at 2.61 Å) and 6 Nb at 2.90 Å", "Al": "5 Rh (3 at 2.59 and 2 at 2.61 Å) and 6 Nb at 2.90 Å"}, "shortest_distances_of_other_pairs_Å": {"Rh–Rh": 3.68, "Al–Al": 3.68}, "lowest_mixture_of_other_formulas": [{"formula": "RhAl", "space_group": "Pm-3m", "share_of_atoms": 0.6, "formation_energy_eV_per_atom": -1.167, "structure_is_from": "the Materials Project"}, {"formula": "Nb8Rh", "space_group": "I4/mmm", "share_of_atoms": 0.3, "formation_energy_eV_per_atom": -0.157, "structure_is_from": "OQMD"}, {"formula": "Nb2Al", "space_group": "P4_2/mnm", "share_of_atoms": 0.1, "formation_energy_eV_per_atom": -0.349, "structure_is_from": "the Materials Project"}], "energy_above_that_mixture_meV_per_atom": 91}, "notes_on_the_results": {"notes": ["No lower state came from starting with parallel or opposed spins."]}, "run_times": {"relaxation_and_ground_state": ["The learned potential PET-MAD, first guess at the structure, which DFT may not use (6 atoms): 10 s on 4 vCPUs (AMD EPYC).", "r²SCAN single point, 11 runs: from 7 s (6 atoms, 448 k-points, spin-polarised, light settings) to 46 s (12 atoms, 224 k-points, spin-polarised, light settings) on 4 vCPUs, summing to 3.3 min.", "r²SCAN single point (12 atoms, 256 k-points, spin-polarised, light settings): 24 s on 16 vCPUs (Intel Xeon).", "r²SCAN relaxation (6 atoms, 567 k-points, 5 steps): 16 s on 4 vCPUs (Intel Xeon).", "r²SCAN relaxation (6 atoms, 1,210 k-points, 5 steps): 6 s on 16 vCPUs (AMD EPYC).", "r²SCAN single point with band energies (6 atoms, 648 k-points, bands at 209 k-points): 8 s on 4 vCPUs (AMD EPYC).", "Together these used 23 vCPU-minutes."]}}